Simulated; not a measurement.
{"material": "amorphous Zn₄₆Sn₂₃Ge₁₇W₁₄ oxide", "nominal_atomic_percent": {"Ge": 6.34, "O": 62.69, "Sn": 8.58, "W": 5.22, "Zn": 17.16}, "how_its_cells_were_made": "The learned potential PET-MAD-S 1.6 cooled 6 melts of about 99 atoms (starting temperature 3000 to 3600 K) at 67 to 78 K/ps, with its pressure corrected to DFT's, to 45% of their starting temperature, and then to 300 K in a few ps. VASP, in r²SCAN+rVV10 without spin, then relaxed each glass's atoms and volume at 0 K. Springs kept the hot anions from pairing. So fast a quench leaves more disorder than a real glass has, and the composition may really crystallise or unmix.", "cell": "Number 2 of 6. One cell's values scatter about the glass's.", "atoms_in_the_cell": {"Ge": 7, "O": 62, "Sn": 8, "W": 5, "Zn": 17}, "structure": {"method": "A learned potential's quench, last relaxed in r²SCAN+rVV10 by our DFT code.", "cubic_cell_side_angstrom": 10.88, "positions_angstrom": {"Ge": [[5.23, 10.26, 8.93], [1.28, 8.93, 3.32], [3.9, 6.86, 8.58], [5.51, 4.67, 9.93], [9.29, 8.74, 5.22], [6.21, 4.99, 2.05], [8.69, 6.64, 2.99]], "O": [[9.83, 1.18, 10.37], [6.4, 3.4, 2.83], [6.61, 3.74, 5.65], [4.02, 10.5, 7.69], [6.47, 6.2, 6.43], [5.41, 1.09, 9.34], [6.85, 0.13, 0.83], [0.4, 8.7, 1.81], [0.5, 6.56, 7.96], [4.39, 2.77, 7.19], [0.97, 4.71, 0.61], [0.29, 8.28, 4.7], [4.47, 5.03, 2.03], [4.77, 9.47, 10.42], [8.26, 8.67, 1.05], [9.15, 5.56, 4.25], [2.3, 2.85, 2.93], [7.64, 8.81, 6.03], [2.66, 7.9, 9.19], [8.69, 8.31, 3.58], [1.42, 9.87, 10.39], [9.5, 4.36, 6.6], [6.75, 5.09, 0.35], [1.19, 10.72, 3.6], [6.91, 9.64, 8.6], [6.43, 0.99, 6.29], [0.87, 9.74, 7.57], [6.25, 4.26, 8.41], [2.06, 1.43, 8.79], [10.76, 7.17, 10.47], [7.19, 2.58, 10.87], [8.24, 6.86, 8.93], [7.29, 0.19, 3.67], [3.95, 4.78, 4.7], [9.53, 3.25, 1.14], [9.53, 6.2, 1.51], [2.35, 0.77, 5.95], [4.66, 9.89, 5.01], [0.97, 1.21, 1.17], [6.97, 6.35, 2.79], [9.67, 10.43, 5.31], [9.41, 10.87, 2.17], [9.75, 7.52, 6.43], [6.0, 9.0, 2.5], [4.88, 6.31, 9.92], [9.27, 4.3, 9.56], [2.4, 7.75, 6.35], [2.45, 7.11, 0.84], [8.71, 2.15, 4.94], [2.75, 7.98, 3.67], [4.29, 1.66, 1.78], [10.83, 2.66, 3.64], [8.24, 1.85, 8.49], [9.76, 9.68, 9.76], [10.77, 1.53, 6.98], [1.04, 5.51, 5.4], [4.98, 8.02, 7.76], [3.1, 9.88, 1.9], [4.76, 1.9, 4.38], [3.55, 5.51, 7.57], [4.42, 3.42, 10.43], [0.93, 6.16, 2.88]], "Sn": [[5.0, 4.59, 6.51], [6.98, 7.74, 7.6], [6.76, 2.07, 4.55], [4.2, 3.35, 3.14], [3.0, 8.9, 0.11], [2.52, 0.91, 2.34], [9.99, 0.9, 3.91], [10.72, 10.5, 0.59]], "W": [[0.79, 7.05, 6.23], [7.44, 9.94, 2.06], [0.78, 6.4, 1.09], [8.89, 2.71, 10.46], [1.34, 0.6, 7.38]], "Zn": [[6.52, 10.17, 5.34], [7.92, 5.17, 5.7], [8.58, 5.63, 10.81], [8.49, 10.87, 8.93], [10.42, 4.13, 4.8], [4.31, 9.1, 3.32], [2.65, 6.02, 3.97], [5.5, 1.62, 0.35], [9.09, 2.48, 6.88], [8.95, 8.07, 10.29], [3.69, 2.41, 8.95], [0.57, 3.14, 1.81], [0.67, 8.48, 9.08], [9.67, 5.56, 8.09], [6.36, 2.23, 7.92], [4.32, 1.04, 6.11], [3.76, 9.06, 6.43]]}}, "density": {"method": "The volume that VASP's r²SCAN+rVV10 gave after the learned potential's quench.", "known_error": "It was 4% from the measured density (root mean square) in 45 oxide glasses and dense films.", "g_per_cm3": 5.78}, "thermal_conductivity": {"method": "Calculated by the harmonic theory of Allen and Feldman, in r²SCAN+rVV10 without spin, by our plane-wave PAW DFT code. That relaxed the cell's atoms again at its volume, to 0.003 eV/Å, and found its force constants by perturbation theory, at 500 eV and Γ. They were interpolated to 4×4×4 wavevectors, with the long-ranged forces of the Born charges. A mode's diffusivity sums its couplings to the others by the heat flux, and we gave that sum's delta function a Gaussian's standard deviation of 1 meV, which is four spacings of the lower half of the modes. The modes have Bose–Einstein statistics, and the structure is frozen at every temperature. Anharmonicity, the long free paths of sound waves, any electrons' heat and a film's interfaces are left out.", "known_error": "It usually reads low, and it failed its check on films. For about 55 bulk oxide glasses at room temperature, it gave a median 0.8 of the measured value, and 0.65 to 1.1 for eight in ten. About a quarter of those were measured as diffusivities, which we multiplied by our own heat capacities. For 19 oxide and nitride films the median was 0.8 too, but that range was 0.5 to 1.6, and it predicted the changes between one laboratory's films no better than assuming none. In–Zn and In–Ga–Zn oxides read 0.45 to 0.75, and no oxide of Hf or Zr could be checked. Other temperatures are nearly unchecked, and the cold values can be much lower still, as Si₃N₄'s was at 100 K.", "cautions": ["Some of these results are doubtful; see the notes after them."], "at_300_k_w_per_m_k": 0.669, "along_x_y_and_z_at_300_k_w_per_m_k": [0.671, 0.691, 0.646], "by_temperature_w_per_m_k": {"100 K": 0.407, "150 K": 0.519, "200 K": 0.589, "250 K": 0.636, "300 K": 0.669, "400 K": 0.711, "500 K": 0.735, "600 K": 0.749}, "notes_on_the_results": {"cautions": ["In this cell, some interpolated modes away from Γ are imaginary, and are left out."]}}, "dielectric_response": {"method": "Perturbation theory in r²SCAN+rVV10 by our DFT code, on a shifted 2×2×2 mesh, with the ions' part from the harmonic modes at Γ. One soft mode can dominate that part in a cell.", "known_error": "These weren't themselves checked against measurements. In 356 oxide cells both constants were a median 2% above those of a method in VASP, whose static constant erred by about 25% against measured oxides. That one was 1.6 to 1.8 times too high for five of nine films with much La or Zr, and only 0.4 to 0.6 of the four highest measured constants, those of Nb₂O₅, SrTa₂O₆, LaLuO₃ and a bismuth borate.", "electronic_dielectric_constant": 3.81, "static_dielectric_constant": 11.4, "mean_born_charges_e": {"Ge": 3.41, "O": -1.92, "Sn": 3.98, "W": 4.97, "Zn": 2.27}}, "run_times": ["r²SCAN+rVV10 relaxation, perturbation theory with a field and Allen–Feldman sums in our DFT code (99 atoms): 624 s on 16 vCPUs (AMD EPYC)."]}